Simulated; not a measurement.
{"formula": "LiGaS2", "space_group": "Pna2_1", "property": "relaxed structure and ground state", "method": {"name": "RPBE", "program": "dft", "in_general": "The crystal is relaxed with density functional theory in a plane-wave PAW code, using RPBE, a GGA functional, with spin. DFT starts from a learned potential's guess (PET-MAD or PET-OMat) where that lies near the starting structure, and from the starting structure too where the guess goes far. A few collinear magnetic orders are tried wherever a moment survives, and the relaxation keeps the starting symmetry unless such an order lowers it. All this is at 0 K, for perfectly ordered crystals, without zero-point energy, spin–orbit coupling, a Hubbard U or long-range dispersion forces."}, "values": {"volume_Å3_per_atom": 21.42, "density_g_per_cm3": 2.73, "formation_energy_eV_per_atom": -1.0, "band_gap_eV": 2.93, "least_direct_gap_eV": 2.93, "magnetic_order": "none"}, "structure": {"cell": {"a": 6.681, "b": 8.039, "c": 6.381}, "sites": [["Li", "4a", 0.0871, 0.123, 0], ["Ga", "4a", 0.0725, 0.6261, 0.0032], ["S", "4a", 0.0655, 0.6156, 0.3686], ["S", "4a", 0.0957, 0.1368, 0.3906]], "relaxed_in": "RPBE", "starting_structure": "a measured one from the Crystallography Open Database", "before_relaxation": {"space_group": "Pna2_1", "cell": {"a": 6.513, "b": 7.863, "c": 6.218}, "sites": [["Li", "4a", 0.083, 0.123, 0], ["Ga", "4a", 0.0735, 0.626, 0.0068], ["S", "4a", 0.0662, 0.6164, 0.3734], ["S", "4a", 0.0944, 0.1367, 0.392]]}}, "measured": ["Measured at an unlisted temperature: a = 6.513 Å, b = 7.863 Å and c = 6.218 Å (Isaenko et al., Crystal Research and Technology 38, 379, 2003; COD 1531588). The relaxed volume is 7.6% larger. In the measured cell, the relaxed fractional coordinates put every atom within 0.04 Å of its measured place."], "notes_on_the_results": {"notes": ["Relaxed LiGaS₂: space group Pna2_1, 16 atoms in the primitive cell, 21.42 Å³ per atom, 2.73 g/cm³", "Neighbours: Li has 4 S at 2.47 to 2.52 Å [LiS₄ tetrahedron, angles 107 to 114°]. Ga has 4 S (1 at 2.32 and 3 at 2.33 Å) [GaS₄ tetrahedron]. S1 has 2 Ga at 2.32 and 2.33 Å and 2 Li at 2.47 and 2.48 Å. S2 has 2 Ga at 2.33 Å and 2 Li at 2.50 and 2.52 Å. The shortest Li–Ga distance is 3.81 Å, Ga–Ga 3.89 Å and Li–Li 3.91 Å.", "Formation energy: −1.000 eV per atom, from bcc Li (space group Im-3m), α-Ga (space group Cmce) and orthorhombic S₈ (space group Fddd).", "Magnetism: no moments survive from a start with parallel spins.", "Band gap (RPBE): 2.93 eV, direct, at Γ."]}, "run_times": {"this_calculation": ["RPBE single point, 2 runs (16 atoms): 9 s (36 k-points, spin-polarised) and 11 s (120 k-points) on 4 vCPUs (AMD EPYC).", "RPBE relaxation (16 atoms, 36 k-points, 6 steps): 10 s on 4 vCPUs (AMD EPYC).", "RPBE single point with band energies, 2 runs (16 atoms, 36 k-points): 6 s (bands at 4 k-points) and 16 s (bands at 55 k-points) on 4 vCPUs (AMD EPYC).", "Together these used 3.5 vCPU-minutes."]}}